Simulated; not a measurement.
{"formula": "Ba2Si", "space_group": "Pnma", "property": "point defect", "of": {"defect": "interstitial Li"}, "method": {"name": "r²SCAN supercell at one k-point, searched from several starting structures in PBEsol, corrected for its size, and set against HSE06's band edges", "program": "VASP 6.6.1, with our DFT code for the band edges and the permittivity, and pydefect 0.10.1 for the correction"}, "notes": ["Charges from +1 to −1 were calculated, in a supercell of 48 atoms whose images lie 13.2 Å apart. There, at one mean-value k-point, away from Γ, VASP relaxed eight defect structures with PBEsol, and then, with r²SCAN, the best at each charge that the defect held. A relaxation stops, often at its first step in the second functional, once it is predicted to gain under 4 meV more in the first or 8 meV in the second, and that gain is counted. One that runs out of steps may have up to 50 meV left. The size correction (after Kumagai and Oba) uses a static permittivity of 26 to 39 by axis, from our DFT code's perturbation theory with r²SCAN. That functional gives this crystal a direct gap of only 0.16 eV, so the permittivity is a rough one, from a coarse k-mesh that avoids the points of high symmetry.", "Only its likeliest places were calculated, so a lower one may have been missed. Only the nearest neighbours are listed, so longer bonds may be left out."], "caution": "The crystal's structure or ground state is in some doubt; see the notes after the results.", "structure": {"cell": {"a": 8.465, "b": 5.411, "c": 10.121}, "sites": [["Ba", "4c", 0.0189, 0.25, 0.1715], ["Ba", "4c", 0.1464, 0.25, 0.5835], ["Si", "4c", 0.2492, 0.25, 0.9003]], "relaxed_in": "r²SCAN", "starting_structure": "a calculated one from the Materials Project"}, "values": {"host_band_gap_eV": 0.3, "stable_charges": [1, 0], "transition_levels": [{"charges": "+1/0", "above_valence_band_eV": 0.3, "below_conduction_band_eV": 0.0, "kind": "shallow donor"}], "formation_energy_with_fermi_level_at_valence_band_top_eV": {"+1": 0.27, "0": 0.58}, "formation_energy_with_fermi_level_in_mid_gap_eV": 0.43, "growth_for_these_energies": {"favours_the_defect": "most", "chemical_potentials_from_elements_at_0_K_eV": {"Li": 0.0}, "in_equilibrium_with": ["elemental Li"]}}, "ground_state": {"method": "r²SCAN", "program": "our DFT code", "energy_above_hull_meV_per_atom": 0, "magnetic_order": "none"}, "notes_on_the_results": {"notes": ["Aligned by the mean electrostatic potential, HSE06's valence-band top lies 0.18 eV below r²SCAN's, and its conduction-band bottom level with r²SCAN's, whose gap is 0.13 eV with the supercell's settings. Unless it is said below, a deep level stays put while those edges move, so its depth changes by that edge's shift.", "The level (+1/0) is shallow: no deeper state of its electron was found by a search that began in PBEsol, and a hydrogen-like model with a calculated band mass of 0.27 free-electron masses binds it by under 0.01 eV.", "At a charge of +1, it has 2 Si at 2.56 to 2.64 Å and 2 Ba at 3.05 to 3.11 Å.", "The remaining notes are on the crystal's structure and ground state.", "In r²SCAN, a gap as narrow as this crystal's is often half the real one, or less."], "on_the_method": {"known_error": "This sort of defect wasn't checked systematically, but donors' levels deeper than 0.1 eV were 0.4 eV from measured ones on average, and anion vacancies' 0.6 eV; formation energies were 0.5 eV off for Schottky and Frenkel pairs, nearly all in halides, and a like calculation of neutral oxygen vacancies was 0.8 eV off."}}, "run_times": {"this_property": ["Our DFT code, r²SCAN single point, 2 runs (12 atoms): 10 s (24 k-points) and 18 s (90 k-points) on 4 vCPUs (Intel Xeon).", "Our DFT code, HSE06 single point with band energies, 2 runs (12 atoms, 32 k-points): 69 s (bands at 2 k-points) and 92 s (bands at 4 k-points) on 32 vCPUs (Intel Xeon).", "Our DFT code, r²SCAN single point with band energies (12 atoms, 54 k-points, bands at 4 k-points): 15 s on 4 vCPUs (Intel Xeon).", "Our DFT code, r²SCAN DFPT permittivity and Born charges with their ground state (12 atoms, 24 k-points): 3.1 min on 16 vCPUs (Intel Xeon).", "Our DFT code, r²SCAN DFPT Γ-point phonons with their ground state (12 atoms, 24 k-points): 5.2 min on 16 vCPUs (Intel Xeon).", "pydefect, finite-size charge corrections, 8 runs: 2 s each on 4 vCPUs, summing to 16 s.", "Its runs, timed or not, include those on the perfect crystal, and any on an element, but not those behind its hull of competing phases."]}}